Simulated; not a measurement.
{"formula": "V3Ir", "space_group": "Pm-3n", "property": "relaxed structure and ground state", "method": {"name": "r²SCAN+D4", "program": "dft", "in_general": "The crystal is relaxed with density functional theory in a plane-wave PAW code, using r²SCAN+D4, with spin. That is r²SCAN, a meta-GGA functional, with the D4 correction for dispersion forces. DFT starts from a learned potential's guess (PET-MAD or PET-OMat) where that lies near the starting structure, and from the starting structure too where the guess goes far. A few collinear magnetic orders are tried wherever a moment survives, and the relaxation keeps the starting symmetry unless such an order lowers it. All this is at 0 K, for perfectly ordered crystals, without zero-point energy, spin–orbit coupling or a Hubbard U. D4 adds an attraction between pairs of atoms, whose strength goes by their elements, their numbers of neighbours and their estimated charges, and a term for triples. For many elements the pairs' strength can change abruptly with the number of neighbours, which put steps of up to 40 meV per atom in the energies of their measured crystals as we scaled the cells. Such steps turned up with Be, Na, Mg, K, Ca, Cr, Mn, Fe, Co, Ni, Rb, Sr, Tc, Ru, Pd, In, Sn, Cs, Ba, Eu, Re, Os, Tl and Pb, though seldom with some of them. Smaller ones, of up to about 7 meV per atom, also turned up with some of the other elements, most often Mo and W."}, "values": {"volume_Å3_per_atom": 13.35, "density_g_per_cm3": 10.73, "formation_energy_eV_per_atom": -0.571, "band_gap_eV": 0.0, "magnetic_order": "none"}, "structure": {"cell": {"a": 4.745}, "sites": [["V", "6c", 0.25, 0, 0.5], ["Ir", "2a", 0, 0, 0]], "relaxed_in": "r²SCAN+D4", "starting_structure": "a measured one from the Crystallography Open Database", "before_relaxation": {"space_group": "Pm-3n", "cell": {"a": 4.786}, "sites": [["V", "6c", 0.25, 0, 0.5], ["Ir", "2a", 0, 0, 0]]}}, "measured": ["Measured at an unlisted temperature: a = 4.786 Å (Giessen et al., Journal of the Less-Common Metals 13, 62, 1967; COD 1523683). The relaxed volume is 2.5% smaller."], "notes_on_the_results": {"notes": ["Relaxed V₃Ir: space group Pm-3n, 8 atoms in the primitive cell, 13.35 Å³ per atom, 10.73 g/cm³", "Neighbours: V has 10 V (2 at 2.37 and 8 at 2.91 Å) and 4 Ir at 2.65 Å. Ir has 12 V at 2.65 Å [icosahedron].", "Formation energy: −0.571 eV per atom, from bcc V (space group Im-3m) and fcc Ir (space group Fm-3m).", "Magnetism: no moments. No lower state came from starting with parallel or opposed spins.", "Band gap (r²SCAN+D4): none, so it is a metal. The density of states at the Fermi level, averaged over about 0.1 eV, is 0.45 per eV per atom."]}, "run_times": {"this_calculation": ["r²SCAN+D4 single point, 8 runs (8 atoms): from 5 s to 73 s (both of those: 500 k-points, spin-polarised, light settings) on 4 vCPUs, summing to 3.0 min.", "r²SCAN+D4 single point, 3 runs (16 atoms, spin-polarised, light settings): from 24 s (6×6×6 k-mesh) to 65 s (250 k-points) on 16 vCPUs (AMD EPYC), summing to 2.2 min.", "r²SCAN+D4 relaxation (8 atoms, 500 k-points, 4 steps): 14 s on 4 vCPUs (AMD EPYC).", "r²SCAN+D4 single point with band energies, 2 runs (8 atoms, 500 k-points, bands at 85 k-points): 9 to 16 s each on 4 vCPUs.", "Together these used 50 vCPU-minutes."]}}